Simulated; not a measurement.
{"formula": "Zr2TiIn2", "space_group": "C2/m", "property": "plasma frequency and Fermi velocity", "method": {"name": "r²SCAN", "program": "The DFT code and BoltzTraP2 26.3.1", "known_error": "In our tests on 28 metals, its plasma frequencies missed the measured ones by 13% in the median and were mostly too high, most of all in the magnets Fe and FeSn, at 1.7 and 2.6 times the measured."}, "notes": ["BoltzTraP2 interpolated the bands from 1497 irreducible k-points. The sums over the Fermi surface are at 300 K, without spin–orbit coupling, averaged over magnetic domains. The plasma frequency is Drude's, unscreened. All electrons are taken to have one mean free path λ, which isn't calculated. Correlations that make electrons heavier are left out.", "These are the figures of the magnetic order that is given, and can change much with that order.", "The remaining notes are on the crystal's structure and ground state.", "r²SCAN can give a metal moments that are too large, or that the real one lacks, and can choose the wrong order."], "values": {"plasma_frequency_eV": 2.41, "rms_fermi_velocity_1e5_m_per_s": 3.26, "resistivity_times_mean_free_path_1e-16_ohm_m2": 29.2, "lowest_plasma_frequency_eV": 1.94, "highest_plasma_frequency_eV": 2.93, "resistivity_times_mean_free_path_along_best_axis_1e-16_ohm_m2": 20.4, "resistivity_times_mean_free_path_along_worst_axis_1e-16_ohm_m2": 42.3}, "structure": {"cell": {"a": 10.162, "b": 3.815, "c": 7.304, "beta": 130.69}, "sites": [["Zr", "4i", 0.4094, 0, 0.615], ["Ti", "2a", 0, 0, 0], ["In", "4i", 0.215, 0, 0.8122]], "relaxed_in": "r²SCAN", "starting_structure": "a calculated one from the Alexandria database"}, "ground_state": {"method": "r²SCAN", "program": "dft", "energy_above_hull_meV_per_atom": 73, "magnetic_order": "antiferromagnetic"}, "notes_on_the_results": {"notes": ["The plasma frequency is 2.93 eV along b, 2.23 normal to the bc plane and 1.94 along c, with a root mean square of 2.41. On their own k-mesh, these sums have 0.45 states per eV and atom at the Fermi level.", "The resistivity times λ is 20.4 × 10⁻¹⁶ Ω m² along b, 33.2 at 6° from the normal to the bc plane and 42.3 at 6° from c, with a harmonic mean of 29.2."]}, "run_times": {"this_property": ["r²SCAN single point with band energies, 6 runs (10 atoms, 486 k-points, spin-polarised): from 60 s (bands at 320 k-points) to 85 s (bands at 748 k-points) on 16 vCPUs (Intel Xeon), summing to 7.4 min.", "BoltzTraP2, band interpolation and Boltzmann transport, 3 runs (10 atoms, 14 bands): from 3 s (194 irreducible k-points) to 11 s (1,497 irreducible k-points) on 4 vCPUs (AMD EPYC), summing to 18 s.", "Together these used 2.0 vCPU-hours."]}}